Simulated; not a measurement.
{"formula": "La2MgNbO6", "space_group": "R-3", "property": "band gap and magnetic moments under pressure", "method": {"name": "r²SCAN, from cells of slightly less and more volume with the shape and atoms relaxed, at 0 K", "program": "dft", "known_error": "In our tests of r²SCAN on nine mostly stiff crystals without moments, the gap's dE/d ln V was on average 1.0 eV from the measured one and its dE/dP 7 meV per GPa, though a soft crystal's error per GPa can be many times that, and those tests say nothing of a magnet's slopes."}, "notes": ["The remaining notes are on the crystal's structure and ground state.", "r²SCAN can choose the wrong magnetic order, or give one to a crystal that really has none."], "caution": "Some of these results are doubtful; see the notes after them.", "values": {"gap_slope_with_pressure_meV_per_GPa": 3.1, "gap_slope_with_log_volume_eV": -0.49, "least_direct_gap_slope_with_log_volume_eV": -1.02, "log_moment_slope_with_log_volume": 0.24, "hydrostatic_bulk_modulus_GPa": 159}, "structure": {"cell": {"a": 5.759, "c": 13.313}, "sites": [["La", "6c", 0, 0, 0.2511], ["Mg", "3a", 0, 0, 0], ["Nb", "3b", 0, 0, 0.5], ["O", "18f", 0.0009, 0.4173, 0.7522]], "relaxed_in": "r²SCAN", "starting_structure": "a calculated one from the Alexandria database"}, "ground_state": {"method": "r²SCAN", "program": "dft", "energy_above_hull_meV_per_atom": 45, "band_gap_eV": 0.87, "magnetic_order": "antiferromagnetic"}, "notes_on_the_results": {"notes": ["With 2% less and more volume (steps of 0.02 in ln V), and the shape and atoms relaxed, in the same magnetic order, the pressure changes by +3.33 and −3.03 GPa, which is a bulk modulus of 159 GPa. Each 1% of volume changes a by 0.28% and c by 0.43%.", "The r²SCAN gap changes by +9 meV when squeezed and by −10 meV when stretched, so dE/d ln V is −0.49 eV and dE/dP is 3.1 meV per GPa.", "The least direct gap changes by +20 meV when squeezed and by −20 meV when stretched, so its dE/d ln V is −1.02 eV and its dE/dP is 6.4 meV per GPa.", "The integral of the spin density's size, which is 0.10 μB per atom, changes by −0.50% when squeezed and by +0.47% when stretched, so d ln m/d ln V is 0.24.", "A slope of under 1 eV in the volume is within the method's error, so even its sign is unsure.", "The remaining notes are on the crystal's structure and ground state.", "Another structure of this formula, one from the Materials Project in space group P2_1/c, lies 13 meV per atom below the crystal.", "Without a U, the gap in r²SCAN of a compound with moments on an open d shell can be several times too narrow."]}, "run_times": {"this_property": ["r²SCAN relaxation in a fixed cell, 5 runs (20 atoms, 196 k-points, spin-polarised): from 12 s (1 step) to 34 s (4 steps) on 16 vCPUs, summing to 1.9 min.", "r²SCAN single point with band energies, 3 runs (20 atoms, 196 k-points, bands at 40 k-points, spin-polarised): 12 to 22 s each on 16 vCPUs, summing to 55 s.", "Together these used 45 vCPU-minutes."]}}